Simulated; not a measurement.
{"formula": "Ca2MnPt3", "space_group": "R-3m", "property": "surface energy and work function", "of": {"face": "(0 0 0 1)", "terminations": ["Mn, with Ca at 0.52 Å beneath it as cut", "Ca, with 3 Pt at 1.56 Å beneath it as cut"]}, "method": {"name": "r²SCAN on a slab", "program": "dft", "known_error": "In our r²SCAN tests on four faces of Fe and Ni, work functions were 0.25 to 1.0 eV too low, and Fe's mean surface energy matched measurement; other magnets' are untested."}, "notes": ["The slab was started in the crystal's magnetic order, and no other was tried at the face.", "The surface stress is rough: in our test on one face of a metal, it went from 0.8 to 1.9 N/m with the mesh and the thickness.", "The moments are sizes, for each element's outermost atoms, however deep those lie. Each is within a sphere whose radius is about 0.4 of its atom's shortest bond, so a change in that bond at the face changes the value by that alone.", "The cut breaks 22.2 Ca–Pt (3.06 Å), 11.1 Ca–Ca (3.39 Å), 11.1 Ca–Mn (3.27 Å) and 11.1 Mn–Pt (2.63 Å) bonds per nm², for the two new faces together.", "The slab's two sides differ, so its energy and stress are their means, and any pair of numbers is in the order of the terminations.", "The slab is bare and stoichiometric. A learned potential (PET-OMat) chose its cut and starting positions, from which r²SCAN relaxed it, with its middle held. A reconstruction may have been missed, and no other thickness was tried.", "The values leave out spin–orbit coupling.", "The remaining notes are on the crystal's structure and ground state.", "r²SCAN can give a metal moments that are too large, or that the real one lacks, and can choose the wrong order."], "structure": {"cell": {"a": 5.585, "c": 12.476}, "sites": [["Ca", "6c", 0, 0, 0.3751], ["Mn", "3a", 0, 0, 0], ["Pt", "9d", 0.5, 0, 0.5]], "relaxed_in": "r²SCAN", "starting_structure": "a guess, made by putting other elements into another crystal's structure, and relaxing or resizing it with learned potentials", "slab": {"atoms": 24, "thickness_A": 16.6, "surface_cell": {"a": 5.59, "b": 5.59, "gamma": 120.0}}}, "values": {"mean_surface_energy_J_per_m2": 1.3, "work_function_eV": [3.12, 2.14], "mean_tensile_surface_stress_averaged_over_directions_N_per_m": 2.0, "outer_atoms_move_out_from_slab_middle_A": [{"Mn": -0.17}, {"Ca": -0.17}], "moment_within_spheres_of_topmost_atoms_μB": [{"Mn": 4.13}, {"Mn": 3.91}], "their_moment_within_spheres_in_the_crystal_μB": [{"Mn": 3.93}, {"Mn": 3.93}]}, "ground_state": {"method": "r²SCAN", "program": "dft", "energy_above_hull_meV_per_atom": 0, "magnetic_order": "antiferromagnetic"}, "notes_on_the_results": {"notes": ["Another cut of this face gives 1.27 J/m²."]}, "run_times": {"this_property": ["The learned potential PET-OMat, first guess at the structure, which DFT may not use (12 atoms): 9 s on 4 vCPUs (AMD EPYC).", "The learned potential PET-OMat, screening and relaxations of candidate slabs, 3 runs (at most 96 atoms): from 38 s (1 face) to 2.5 min (12 faces) on 16 vCPUs, summing to 4.4 min.", "r²SCAN relaxation in a fixed cell, 6 runs (spin-polarised, cell with vacuum): from 94 s (24 atoms, 49 k-points, 4 steps) to 15 min (72 atoms, 16 k-points, 5 steps) on 16 vCPUs (Intel Xeon), summing to 38 min.", "r²SCAN single point, 12 runs (spin-polarised): from 65 s (12 atoms, 800 k-points) to 26 min (72 atoms, 30 k-points, cell with vacuum) on 16 vCPUs, summing to 63 min.", "Together these used 28 vCPU-hours.", "These runs were for 6 cuts of its faces together."]}}